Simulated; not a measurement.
{"formula": "C13H9AlBCl6N", "space_group": "P-1", "property": "refractive index and optical absorption", "method": {"name": "r²SCAN+rVV10 by independent particles, moved to HSE06's gap, without excitons, local fields, phonons or spin–orbit coupling", "program": "dft", "known_error": "In our tests on three crystals of molecules or rare-gas atoms the refractive index was 6 to 9% too high, partly because their relaxed cells are denser than the measured ones."}, "notes": ["Local fields, which are strong in a molecule or a molecular ion, would lower the index most along its bonds, and can halve the birefringence.", "The onsets rest on HSE06's gap, which is too narrow in such crystals, and leave out excitons, which lower a real edge and so take back much of that error, or reverse it. In our two tests, that gap lay 0.3 and 0.4 eV above the measured edge of absorption.", "Coordinates of k are in the reciprocal axes of the conventional cell."], "caution": "The crystal's structure or ground state is in some doubt; see the notes after the results.", "values": {"refractive_index_at_long_wavelengths": 1.84, "electronic_permittivity": 3.4, "refractive_index_at_589_nm": 1.96, "refractive_index_at_589_nm_by_polarisation": {"at 50° from b": 1.63, "at 35° from c": 1.98, "at 37° from a": 2.23}, "birefringence_at_long_wavelengths": 0.453, "birefringence_at_589_nm": 0.605, "abbe_number": null, "onset_of_direct_absorption_at_1_per_μm_eV": 2.56, "onset_above_band_gap_eV": 0.05, "onset_of_direct_absorption_at_10_per_μm_eV": 3.31, "direct_absorption_at_589_nm_per_μm": 0, "efficiency_of_an_ideal_solar_cell_0.5_μm_thick_by_direct_absorption_percent": 10.9}, "structure": {"cell": {"a": 8.533, "b": 9.503, "c": 11.853, "alpha": 83.7, "beta": 90.59, "gamma": 63.91}, "sites": [["N", "2i", 0.0014, 0.2197, 0.27], ["H", "2i", 0.011, 0.7161, 0.353], ["H", "2i", 0.1637, 0.2191, 0.0772], ["H", "2i", 0.1737, 0.3549, 0.519], ["H", "2i", 0.2482, 0.8724, 0.6765], ["H", "2i", 0.242, 0.8051, 0.3257], ["H", "2i", 0.358, 0.8813, 0.4893], ["H", "2i", 0.36, 0.4234, 0.3918], ["H", "2i", 0.3788, 0.3188, 0.0476], ["H", "2i", 0.4712, 0.4322, 0.2007], ["Al", "2i", 0.3849, 0.2379, 0.7653], ["B", "2i", 0.0844, 0.8071, 0.8311], ["C", "2i", 0.0032, 0.2578, 0.4685], ["C", "2i", 0.0621, 0.789, 0.6246], ["C", "2i", 0.0636, 0.7499, 0.4232], ["C", "2i", 0.1265, 0.3151, 0.4496], ["C", "2i", 0.1291, 0.2695, 0.2521], ["C", "2i", 0.1907, 0.3229, 0.343], ["C", "2i", 0.1941, 0.8379, 0.6076], ["C", "2i", 0.1907, 0.7996, 0.4084], ["C", "2i", 0.2007, 0.267, 0.146], ["C", "2i", 0.2562, 0.843, 0.5015], ["C", "2i", 0.3155, 0.3819, 0.3222], ["C", "2i", 0.3225, 0.324, 0.1294], ["C", "2i", 0.3778, 0.3849, 0.2167], ["Cl", "2i", 0.0532, -0.006, 0.8513], ["Cl", "2i", 0.1367, 0.3169, 0.8396], ["Cl", "2i", 0.2182, 0.6443, 0.926], ["Cl", "2i", 0.3799, 0.4307, 0.6485], ["Cl", "2i", 0.4055, 0.8347, 0.1082], ["Cl", "2i", 0.4274, 0.0482, 0.6675]], "relaxed_in": "r²SCAN+rVV10", "starting_structure": "a measured one from the Crystallography Open Database"}, "ground_state": {"method": "r²SCAN+rVV10", "program": "dft", "energy_above_hull_meV_per_atom": 144, "magnetic_order": "none"}, "notes_on_the_results": {"notes": ["Every transition is moved up by 0.59 eV, which makes the least direct gap 2.56 eV, as in HSE06. The band gap in HSE06 is 2.52 eV, and without phonons nothing is absorbed between the two.", "The transition across r²SCAN+rVV10's least direct gap, at the zone-boundary point k = (0.5, 0.5, 0), is weak: its Kane energy 2|p|²/m is 0.25 eV, as a mean over polarisations. The first transition at that point whose mean Kane energy is 1 eV or more lies 0.72 eV higher.", "Some polarisation reaches 1 per μm at 2.56 eV, and at 3.80 eV all of them do, a spread of 1.24 eV. The first polarisation lies at 36° from c and the last at 40° from c, 10° apart.", "Up to 10 eV, the mean ε₂, smoothed by 0.1 eV, has 6 peaks, of which the lowest in energy and the most prominent are 0.77 at 2.7 eV, 2.9 at 3.5 eV, 4.5 at 4.8 eV and 1.6 at 6.6 eV.", "The mean index rises by 0.2418 from 656 to 486 nm, for an Abbe number of 4.0, which doesn't count, since the crystal absorbs at or near those wavelengths.", "Sunlight (AM1.5G) offers 6.0 mA/cm² above the band gap of 2.52 eV, of which a film 500 nm thick on a mirror, with no reflection at its front, absorbs 5.4. With only the radiative loss of a perfect absorber with that gap, a film's efficiency would be 10.9%.", "The remaining notes are on the crystal's structure and ground state.", "In our tests on crystals of molecules, so narrow a gap in r²SCAN+rVV10 was typically 25 to 40% narrower than HSE06's, which may itself be too narrow."]}, "run_times": {"this_property": ["HSE06 single point with band energies (62 atoms, 8 k-points, bands at 4 k-points): 58 s on 32 vCPUs (Intel Xeon).", "r²SCAN+rVV10 single point with independent-particle optics (62 atoms, 24 k-points, 12-point k-mesh for the optics, 297 bands, k·p interpolation between the k-points): 1.7 min on 16 vCPUs (Intel Xeon).", "r²SCAN+rVV10 single point with independent-particle optics (62 atoms, 24 k-points, 1 k-point for the optics, 87 empty bands): 43 s on 16 vCPUs (AMD EPYC).", "Together these used 70 vCPU-minutes."]}}